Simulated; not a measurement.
{"formula": "C15H11MnN12", "space_group": "P-1", "property": "relaxed structure and formation energy", "method": {"name": "r²SCAN+rVV10", "program": "dft", "known_error": "On molecular and organic crystals with hydrogen in our tests, none with a Hubbard U, it put 14 formation energies 0.1 eV per atom below their measured enthalpies, and made volumes 5% too small, on average. Its competing phases and elements may have used any of our builds. Put on one zero, their energies agreed within 0.13 meV per atom in nine of ten, but about one magnetic run in fifty ended in another state."}, "notes": ["DFT took every step of the relaxation. No distortion of lower symmetry was looked for, except any that an order of spins or orbitals brings, so the crystal may be unstable against one.", "The hull is built from a list of measured and predicted phases of these elements, in the same method. Most of those were relaxed by a learned potential and then loosely by DFT, which in a few left the potential's cell as it was.", "In our tests the cohesive energies of 22 transition metals missed by 0.4 eV per atom on average, and a compound carries its elements' errors in proportion.", "The formation energy leaves out zero-point energy, which matters with so much hydrogen.", "The cohesive energy is relative to free atoms, and not to free molecules.", "An organic compound can lie far above the hull and still keep, since its bonds change only over high barriers.", "The groups are judged by their atoms' distances, and leave out bonds to metals.", "A label such as C1 counts that element's sites, in the structure's order.", "Our list of phases has no other structure of this formula, so none was compared.", "r²SCAN makes azides too stable beside N₂. In our tests without dispersion, 11 metal azides all came out below their measured formation enthalpies (Gray and Waddington, 1956, Proc. R. Soc. Lond. A 235, 106), by 0.5 to 1.1 eV for each N₃ group. So an azide can seem stable though the real one would release energy by giving off N₂.", "Without a U, the gap in r²SCAN+rVV10 of a compound with moments on an open d shell can be several times too narrow.", "r²SCAN+rVV10 can choose the wrong magnetic order, or give one to a crystal that really has none."], "caution": "Some of these results are doubtful; see the notes after them.", "structure": {"cell": {"a": 8.422, "b": 8.689, "c": 11.94, "alpha": 95.63, "beta": 104.37, "gamma": 102.27}, "sites": [["Mn", "2i", 0.1405, 0.2279, 0.2364], ["C", "2i", 0.0038, 0.5091, 0.665], ["C", "2i", 0.1117, 0.4293, 0.6261], ["C", "2i", 0.1471, 0.5728, 0.3037], ["C", "2i", 0.1624, 0.7532, 0.6477], ["C", "2i", 0.2113, 0.7375, 0.3279], ["C", "2i", 0.2495, 0.518, 0.5974], ["C", "2i", 0.2753, 0.6825, 0.6077], ["C", "2i", 0.3537, 0.803, 0.2943], ["C", "2i", 0.3607, 0.5404, 0.2179], ["C", "2i", 0.3518, 0.6522, 0.9131], ["C", "2i", 0.4272, 0.1559, 0.1242], ["C", "2i", 0.4213, 0.5331, 0.8744], ["C", "2i", 0.4292, 0.7048, 0.2375], ["C", "2i", 0.4361, 0.4236, 0.1654], ["C", "2i", 0.4267, 0.8102, 0.9123], ["N", "2i", 0.0126, 0.7879, 0.9203], ["N", "2i", 0.0245, 0.2906, 0.0083], ["N", "2i", 0.0306, 0.6688, 0.6761], ["N", "2i", 0.0388, 0.0031, 0.2392], ["N", "2i", 0.0523, 0.3621, 0.9365], ["N", "2i", 0.1063, 0.0589, 0.8109], ["N", "2i", 0.2231, 0.4782, 0.2513], ["N", "2i", 0.2452, 0.1228, 0.8566], ["N", "2i", 0.237, 0.0899, 0.535], ["N", "2i", 0.2668, 0.1597, 0.4625], ["N", "2i", 0.3054, 0.2357, 0.3904], ["N", "2i", 0.3613, 0.2697, 0.1628], ["H", "2i", 0.0909, 0.3009, 0.6197], ["H", "2i", 0.1519, 0.8135, 0.372], ["H", "2i", 0.177, 0.8811, 0.6562], ["H", "2i", 0.2381, 0.6204, 0.9411], ["H", "2i", 0.3359, 0.4593, 0.5667], ["H", "2i", 0.36, 0.0341, 0.123], ["H", "2i", 0.3825, 0.7546, 0.5867], ["H", "2i", 0.3623, 0.4092, 0.8734], ["H", "2i", 0.372, 0.9054, 0.9378], ["H", "2i", 0.4063, 0.931, 0.3131], ["H", "2i", 0.4591, 0.245, 0.7887]], "relaxed_in": "r²SCAN+rVV10", "before_relaxation": {"source": "a measured one from the Crystallography Open Database", "space_group": "P-1", "cell": {"a": 8.481, "b": 8.907, "c": 12.109, "alpha": 93.79, "beta": 103.17, "gamma": 103.11}, "sites": [["Mn", "2i", 0.1333, 0.2334, 0.241], ["C", "2i", 0.0106, 0.5104, 0.666], ["C", "2i", 0.1141, 0.4327, 0.6253], ["C", "2i", 0.1417, 0.5699, 0.2994], ["C", "2i", 0.1722, 0.7481, 0.6442], ["C", "2i", 0.2042, 0.7294, 0.3182], ["C", "2i", 0.251, 0.52, 0.5936], ["C", "2i", 0.2798, 0.6785, 0.6029], ["C", "2i", 0.3487, 0.7931, 0.2847], ["C", "2i", 0.358, 0.5387, 0.2175], ["C", "2i", 0.3582, 0.6484, 0.9106], ["C", "2i", 0.4163, 0.1642, 0.1239], ["C", "2i", 0.4229, 0.5335, 0.8717], ["C", "2i", 0.425, 0.6975, 0.2337], ["C", "2i", 0.4322, 0.4239, 0.1675], ["C", "2i", 0.4375, 0.8022, 0.9125], ["N", "2i", 0.0184, 0.7803, 0.9105], ["N", "2i", 0.0223, 0.2923, 0.0156], ["N", "2i", 0.0392, 0.6659, 0.6761], ["N", "2i", 0.0401, 0.0123, 0.2463], ["N", "2i", 0.0542, 0.3585, 0.9423], ["N", "2i", 0.1018, 0.0508, 0.8042], ["N", "2i", 0.218, 0.4767, 0.2513], ["N", "2i", 0.2363, 0.1158, 0.85], ["N", "2i", 0.2518, 0.0773, 0.5271], ["N", "2i", 0.2704, 0.1559, 0.458], ["N", "2i", 0.2937, 0.2436, 0.3908], ["N", "2i", 0.3528, 0.2745, 0.1641], ["H", "2i", 0.088, 0.319, 0.613], ["H", "2i", 0.156, 0.804, 0.362], ["H", "2i", 0.186, 0.856, 0.655], ["H", "2i", 0.261, 0.621, 0.93], ["H", "2i", 0.329, 0.471, 0.56], ["H", "2i", 0.357, 0.058, 0.12], ["H", "2i", 0.364, 0.734, 0.584], ["H", "2i", 0.367, 0.421, 0.867], ["H", "2i", 0.394, 0.892, 0.941], ["H", "2i", 0.395, 0.902, 0.303], ["H", "2i", 0.487, 0.263, 0.795]]}}, "values": {"formation_energy_eV_per_atom": 0.106, "energy_above_hull_meV_per_atom": 303, "cohesive_energy_eV_per_atom": 5.08, "band_gap_eV": 1.12, "gap_is_direct": false, "least_direct_gap_eV": 1.13, "density_g_per_cm3": 1.68, "volume_Å3_per_atom": 10.47, "magnetic_order": "ferromagnetic", "kind_of_order_is_decided_in_this_method": false, "net_moment_μB_per_formula_unit": 4.0, "covalent_groups_of_non_metals_per_formula_unit": {"C15H11N3": 1, "N3": 3}, "dimensions_of_bonding": 0, "is_polar": false, "nearest_neighbours_Å": {"C–H": 1.08, "N–N": 1.15, "C–N": 1.33, "Mn–N": 1.96}, "neighbours": {"Mn": "6 N at 1.96 to 2.25 Å [MnN₆ octahedron, uneven bonds, angles 74 to 115°; 3 more N at 2.79 to 2.82 Å]", "C1, C3, C9 and C14": "1 N at 1.34 Å and 2 C at 1.39 to 1.47 Å", "C2, C5, C6, C7, C8, C10, C12, C13 and C15": "1 H at 1.08 Å and 2 C at 1.38 to 1.39 Å (C–C–C 118 to 120°)", "C4 and C11": "1 H at 1.08 to 1.09 Å, 1 N at 1.33 Å and 1 C at 1.39 Å (N–C–C 122°)", "N1, N4 and N11": "1 N at 1.20 Å and 1 Mn at 1.96 to 2.00 Å (N–N–Mn 121 to 123°)", "N2, N6 and N10": "2 N at 1.15 to 1.20 Å (177° apart)", "N3, N7 and N12": "2 C at 1.33 to 1.34 Å (119 to 121° apart) and 1 Mn at 2.11 to 2.25 Å", "N5, N8 and N9": "1 N at 1.15 Å", "H1, H2, H3, H4, H5, H6, H7, H8, H9, H10 and H11": "1 C at 1.08 to 1.09 Å"}, "lowest_mixture_of_other_formulas": [{"formula": "C3H6N6", "space_group": "P2_1/c", "share_of_atoms": 0.705, "formation_energy_eV_per_atom": -0.23}, {"formula": "C", "share_of_atoms": 0.244}, {"formula": "MnN", "space_group": "Fm-3m", "share_of_atoms": 0.051, "formation_energy_eV_per_atom": -0.664, "structure_is_from": "the Materials Project"}], "energy_above_that_mixture_meV_per_atom": 303}, "measured": ["Measured at 183 K: a = 8.481 Å, b = 8.907 Å, c = 12.109 Å, α = 93.79°, β = 103.17° and γ = 103.11° (Inorganic Chemistry, 2001; COD 4319474). The relaxed volume is 5.1% smaller. In the measured cell, the relaxed fractional coordinates put every atom within 0.27 Å of its measured place."], "notes_on_the_results": {"notes": ["Another state ties with parallel spins, which are shown by convention.", "The lowest orders that were compared lie within 1 meV per magnetic atom of each other, so in this method the crystal would order only below about 10 K, if at all, unless other pairs of spins couple more strongly.", "Its volume ends 5% smaller than in the measured structure from which it began. The calculation leaves out thermal and zero-point expansion.", "The strongest bonds, judged by their lengths, form separate MnC₁₅N₁₂H₁₁ groups, and the shortest contact between those is N–H at 2.26 Å. Between atoms other than H it is N–N at 3.08 Å.", "Started from a learned potential's guess instead, DFT ends with 48 of the 78 atoms over 0.15 Å from the places that are given, by up to 0.56 Å for H, in a cell that is strained by up to 4%, and with other spins. That is 523 meV higher for all 78 atoms together.", "The formation energy is relative to antiferromagnetic δ-Mn (lower in r²SCAN+rVV10 than its usual form), graphite, N₂ molecules and H₂ molecules.", "The magnetic order is undecided, since the lowest states are too close to rank with confidence.", "The gap depends on the order: in r²SCAN+rVV10 and on the same k-points, another state, with opposed spins and no net moment, has a gap that is 0.06 eV wider.", "The band gap is indirect, from the zone-boundary point k = (0, 0.5, −0.5) to the zone-boundary point k = (0, 0.5, 0). At their nearest, the two edges' k-points lie 0.28 Å⁻¹ apart. Both edges of the gap belong to the majority spin. The least direct gap within one spin lies at the zone-boundary point k = (0, 0.5, 0). Here k is in the reciprocal axes of the conventional cell."]}, "run_times": {"relaxation_and_ground_state": ["The learned potential PET-OMat, first guess at the structure, which DFT may not use (78 atoms): 59 s on 4 vCPUs (AMD EPYC).", "r²SCAN+rVV10 single point, 49 runs: from 12 s (78 atoms, 12 k-points, spin-polarised, light settings) to 66 s (78 atoms, 64 k-points, spin-polarised) on 16 vCPUs, summing to 21 min.", "r²SCAN+rVV10 relaxation, 12 runs (spin-polarised): from 48 s (78 atoms, 30 k-points, 2 steps) to 3.8 min (78 atoms, 24 k-points, 15 steps) on 16 vCPUs, summing to 25 min.", "r²SCAN+rVV10 single point with band energies, 2 runs (78 atoms, 64 k-points, spin-polarised): 1.9 min (bands at 45 k-points) and 2.7 min (bands at 96 k-points) on 16 vCPUs (Intel Xeon).", "Together these used 14 vCPU-hours."]}}